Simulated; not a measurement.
{"stack_from_the_bottom_up": "Ir(111) | about 7.5 S atoms per nm² | Ir(111)", "subject": "The electrical resistance and the adhesion of a join that holds foreign atoms, such as an etch, a precursor or the air leaves, as at the floor of a via in a chip's wiring.", "series": ["Conductors on both sides of about 7.5 S atoms per nm² (what changes is the conductor)", "S between two crystals of Ir(111) (what changes is its amount)", "About 7.5 foreign atoms per nm² between two crystals of Ir(111) (what changes is their element)"], "method": {"structure": "Plane-wave PAW r²SCAN in our DFT code, at 0 K, with a smooth cutoff centred on 570 eV and no spin–orbit coupling. The slab has 98 atoms and 58 Å², with vacuum beyond it and a dipole correction. Its crystals share one plane lattice, at which each bulk was relaxed along the normal. Each lead's outer planes keep that bulk's spacing, and the upper ones move as one block. The rest was relaxed with 12 k-points in the plane and 0.2 eV of Gaussian smearing, without spin.", "search": "The learned potentials PET-MAD-XS and PET-MAD proposed forms, in 1,575 relaxations and short anneals. Those varied each crystal's translation and twin, the foreign atoms' places, and the number of each lead's atoms at its face (by whole formula units), which come from or go to its bulk. 2 of 4 independent searches ended within 0.01 J/m² of PET-MAD's lowest. r²SCAN relaxed 13 forms, and the lowest that kept both leads' crystals whole is given. The faces, their orientation and the repeat were chosen, and the foreign atoms were kept at the join and from forming a gas's molecules, so their loss wasn't tried.", "resistance": "Landauer transmission at zero bias between two semi-infinite perfect crystals, from plane-wave PAW DFT in our DFT code, in r²SCAN, PBEsol, LAK (the meta-GGA of Lebeda, Aschebrock and Kümmel) and PBEsol+SOC (with spin–orbit coupling), all on one structure. The junction's potential comes from a slab of 188 atoms, with about 15 Å or more of each crystal, k-points that span 38 Å or more, a Gaussian smearing of 0.1 eV and no search for lower electronic states. Each crystal's potential comes from a bulk run of its own. The plane waves fade out smoothly around 570 eV in r²SCAN, 330 eV in PBEsol, 570 eV in LAK and 330 eV in PBEsol+SOC. The conductance per area, G, is averaged over the electrons' energies at 300 K, with the atoms at rest, and is summed over 100 inequivalent k-points in r²SCAN, on a fixed mesh of 14×14. With G₁ and G₂ the perfect crystals' ballistic conductances, the specific resistance is 1/G − (1/G₁ + 1/G₂)/2, a formula that takes the arriving electrons' directions to be randomised. 1 fΩ m² is 10⁻¹⁵ Ω m².", "adhesion": "The work of separation is the least that was found for a cut at the join, with the foreign atoms free to take any place on either face, so a fast crack may need more. The leads' atoms only relax after each such move, though that can rebuild a face. None comes from or goes to the bulk on parting, so the faces keep any vacancies of the join. The potentials relaxed 758 partings, and r²SCAN their best 6. Those came from two independent searches, whose works differed by 0.03 J/m² (1.1%). They tried other places for the foreign atoms only in cuts that ran among them or within about a plane of the nearest, though then from any depth, and only relaxed the other cuts. Each half keeps the stack's plane lattice, and was shaken and relaxed by r²SCAN, with no other search for reconstructions. The energies are single points with 28 k-points and 0.15 eV of smearing, extrapolated to none, each with a search for lower electronic states, which tries other magnetic orders in r²SCAN only. PBEsol and RPBE use r²SCAN's structures, scaled evenly to their own mean volume of the two leads."}, "checks_and_errors": {"resistance": "This method missed its lab check. On sharp joins of 27 pairs of elemental metals, the main method differed from the resistances measured in cold, mostly sputtered multilayers by a factor of 1.8 on average, with 16 too high, and several off by over threefold. A magnet counted by a quarter of the sum of its two spins' resistances. Without the 4 pairs that mix most in those samples the mean factor was 1.6. Where two pairs' measurements differ by over 75%, it ordered them rightly 83% of the time. Through a layer of h-BN it was many orders of magnitude under the one measurement, whose transferred sheet may not have been in clean contact. We found no usable measurement for a conducting liner, a residue or a compound's join. As a second code, SIESTA with TBtrans repeated 88 of our smaller junctions in PBEsol, on the same structures and by the same formula. Of those, 53 had a liner or residue, and 81 were drawn at random. It gave no result on 2 more. It hadn't finished 2 more. Our DFT code's whole resistance differed from SIESTA's by a median 1.9%, and by at most 17%.", "adhesion": "Works of adhesion missed our lab check, on 12 similar pairs, nearly all with Cu. Clean cells at 0 K differed from the measurements, most of which were made hot, by 99% of their size on average (10 too high).", "our_tests_of_these_stacks": "In 12 stacks, longer leads with refined k-points moved the resistance by under 4%, but by 9% through graphene. In eight, denser k-points moved the work by under 1%. The structure is far less sure. Nearly tied forms have differed twofold in resistance. In ten such joins a repeat of 1.6 to 2 times the area, with nearly the same amount, changed the resistance by a median 11% and by up to 33%. It changed the work by a median 11% and by up to 43%, except that the weakest join's doubled. Those changes include any misses of the searches. In 12 drawn at random, a search of twice the effort from another seed ended over 0.01 J/m² lower twice and higher twice, by up to 0.09 J/m² (about 4% of a typical work). ", "limits": "A join with foreign atoms is in the lowest form that was found with the conductors' faces free to rearrange, and not as a process would leave it. Leads of one conductor are aligned or twinned, so their clean join has no ordinary grain boundary and little or no resistance, whereas two conductors' has its own. The repeat is too small for wide islands. Semilocal functionals can make an oxide or a halide conduct too well."}, "layers_in_r²SCAN": {"lower Ir": {"crystal": "fcc", "surface_cells": 9, "principal_strains_in_the_plane_percent": [0.0, 0.0], "strain_along_the_normal_percent": 0.0}, "S": {"atoms": {"S": 4}, "atoms_per_nm2": 6.9, "range_of_their_heights_A": 0.0}, "upper Ir": {"crystal": "fcc", "surface_cells": 9, "principal_strains_in_the_plane_percent": [0.0, 0.0], "strain_along_the_normal_percent": 0.0, "least_angle_between_its_closest_rows_and_those_of_the_crystal_below_deg": 0, "orientation": "the lower lead's, turned by 180° about the normal"}, "the_conductor's_atoms_at_the_join_beyond_two_perfect_faces": 4}, "resistance": {"by_method": {"r²SCAN": {"specific_resistance_fOhm_m2": 0.677, "conductance_per_fOhm_m2": 0.8298, "perfect_crystal's_ballistic_conductance_per_fOhm_m2": 1.9, "percent_of_channels_reflected": 56.2, "change_in_the_resistance_on_every_other_k_point_percent": 2.2}, "PBEsol": {"specific_resistance_fOhm_m2": 0.643, "conductance_per_fOhm_m2": 0.854, "perfect_crystal's_ballistic_conductance_per_fOhm_m2": 1.9, "percent_of_channels_reflected": 54.9, "change_in_the_resistance_on_every_other_k_point_percent": 1.7}, "LAK": {"specific_resistance_fOhm_m2": 0.719, "conductance_per_fOhm_m2": 0.7956, "perfect_crystal's_ballistic_conductance_per_fOhm_m2": 1.86, "percent_of_channels_reflected": 57.2, "change_in_the_resistance_on_every_other_k_point_percent": 2.3}, "PBEsol+SOC": {"specific_resistance_fOhm_m2": 0.696, "conductance_per_fOhm_m2": 0.801, "perfect_crystal's_ballistic_conductance_per_fOhm_m2": 1.81, "percent_of_channels_reflected": 55.8, "change_in_the_resistance_on_every_other_k_point_percent": 1.2}}, "range_across_methods_as_percent_of_their_mean": 11.1, "what_it_adds_to_a_via_of_10_by_10_nm_in_r²SCAN_ohm": 6.77}, "adhesion": {"the weakest cut": {"work_of_separation_J_m2": {"r²SCAN": 2.34, "PBEsol": 2.69, "RPBE": 1.58}, "S_atoms_on_each_half": {"lower": 1, "upper": 3}, "outer_layers_of_each_relaxed_half_ending_at_its_face": {"lower": "9 Ir / 9 Ir / 1 S", "upper": "9 Ir / 4 Ir + 2 S / 1 S"}, "work_functions_of_the_parted_faces_in_r²SCAN_eV": {"lower half": 5.35, "upper half": 5.05}}}, "the_last_work_in_two_codes_by_r²SCAN_on_the_relaxation's_k_points_J_m2": {"VASP": 2.36, "our DFT code": 2.35}, "other_low_forms": [{"r²SCAN_energy_over_the_given_form_J_m2": 0.05, "the_conductor's_atoms_at_the_join_beyond_two_perfect_faces": 3, "r²SCAN_specific_resistance_fOhm_m2": 0.835}, {"r²SCAN_energy_over_the_given_form_J_m2": 0.066, "the_conductor's_atoms_at_the_join_beyond_two_perfect_faces": 5, "r²SCAN_specific_resistance_fOhm_m2": 0.794}], "with_copper_for_comparison": {"Cu(111) | about 7.5 S atoms per nm² | Cu(111)": {"specific_resistance_fOhm_m2": {"r²SCAN": 0.894, "PBEsol": 0.839, "LAK": 0.945}, "work_of_separation_J_m2": {"r²SCAN": 1.08, "PBEsol": 1.36, "RPBE": 0.44}, "notes": ["On parting, 6 Cu of the leads moved by over 1 Å (up to 2.5), and the work includes whatever that rebuilding gains."]}}, "bonds_and_charges_in_r²SCAN": {"S": {"its_atoms": {"S": {"atoms": 4, "mean_bader_charge_e": -0.28}}, "their_neighbours": {"S-S": {"shortest_A": 3.08}, "S-Ir": {"shortest_A": 2.28, "within_2.95_A": {"for_each_atom": 4.0, "mean_A": 2.32}}}, "the_leads'_atoms_within_its_range_of_heights": {"Ir": {"atoms": 2, "mean_bader_charge_e": 0.14}}, "the_leads'_atoms_that_it_touches_beyond_that_range": {"Ir": {"atoms": 10, "mean_bader_charge_e": 0.08}}}, "the leads' deeper relaxed planes": {"lower Ir": {"Ir": {"atoms": 18, "mean_bader_charge_e": 0.01}}, "upper Ir": {"Ir": {"atoms": 18, "mean_bader_charge_e": 0.01}}}, "net_bader_charge_e_per_nm2": {"S": -2.0}}, "notes": ["From the bottom up, the repeat's layers of atoms around the S are 9 Ir / 4 Ir + 4 S / 9 Ir, with 2.3 and 2.3 Å between their mean heights. The plane there that the fewest bonds between the leads' atoms cross has 39% as many as in the lower crystal, counting a bond as fading from 2.8 to 3.13 Å.", "On parting, 1 Ir of the leads moved by over 1 Å (up to 1.0), and the work includes whatever that rebuilding gains."], "structure": {"about": "The relaxed slab. Its first 18 atoms and its next 18 are perfect crystal, which the lower and the upper lead continue.", "cell_A": [[8.1564, 0.0, 0.0], [-4.0782, 7.0637, 0.0], [0.0, 0.0, 36.0]], "atoms_A": [["Ir", 2.719, 3.139, 8.72], ["Ir", 1.359, 5.494, 8.72], ["Ir", 4.078, 0.785, 8.72], ["Ir", 5.438, 3.139, 8.72], ["Ir", 4.078, 5.494, 8.72], ["Ir", 6.797, 0.785, 8.72], ["Ir", 0.0, 3.139, 8.72], ["Ir", -1.359, 5.494, 8.72], ["Ir", 1.359, 0.785, 8.72], ["Ir", 1.359, 3.924, 6.5], ["Ir", 0.0, 6.279, 6.5], ["Ir", 2.719, 1.57, 6.5], ["Ir", 4.078, 3.924, 6.5], ["Ir", 2.719, 6.279, 6.5], ["Ir", 5.438, 1.57, 6.5], ["Ir", -1.359, 3.924, 6.5], ["Ir", -2.719, 6.279, 6.5], ["Ir", 0.0, 1.57, 6.5], ["Ir", -0.002, 3.138, 26.512], ["Ir", 1.357, 0.784, 26.512], ["Ir", -1.362, 5.493, 26.512], ["Ir", 5.435, 3.138, 26.512], ["Ir", 6.795, 0.784, 26.512], ["Ir", 4.076, 5.493, 26.512], ["Ir", 2.716, 3.138, 26.512], ["Ir", 4.076, 0.784, 26.512], ["Ir", 1.357, 5.493, 26.512], ["Ir", -1.362, 3.923, 28.732], ["Ir", -0.002, 1.569, 28.732], ["Ir", -2.721, 6.278, 28.732], ["Ir", 4.076, 3.923, 28.732], ["Ir", 5.435, 1.569, 28.732], ["Ir", 2.716, 6.278, 28.732], ["Ir", 1.357, 3.923, 28.732], ["Ir", 2.716, 1.569, 28.732], ["Ir", -0.002, 6.278, 28.732], ["Ir", 6.802, 0.779, 15.345], ["Ir", 5.423, 3.122, 15.278], ["Ir", 4.056, 5.461, 15.318], ["Ir", 1.404, 0.738, 15.369], ["Ir", -0.002, 3.112, 15.321], ["Ir", -1.378, 5.446, 15.426], ["Ir", 4.077, 0.794, 15.456], ["Ir", 2.7, 3.156, 15.338], ["Ir", 1.325, 5.539, 15.363], ["Ir", 5.434, 1.555, 13.132], ["Ir", 4.071, 3.92, 13.116], ["Ir", 2.711, 6.27, 13.14], ["Ir", 0.007, 1.562, 13.154], ["Ir", -1.364, 3.924, 13.127], ["Ir", -2.717, 6.28, 13.158], ["Ir", 2.726, 1.564, 13.147], ["Ir", 1.344, 3.926, 13.147], ["Ir", -0.023, 6.284, 13.177], ["Ir", 4.079, 2.349, 10.913], ["Ir", 2.714, 4.711, 10.905], ["Ir", 5.439, -0.004, 10.926], ["Ir", -1.364, 2.356, 10.931], ["Ir", -2.723, 4.715, 10.907], ["Ir", 0.006, 0.005, 10.929], ["Ir", 1.357, 2.358, 10.933], ["Ir", -0.003, 4.708, 10.923], ["Ir", 2.723, 0.001, 10.926], ["Ir", 4.075, 0.793, 19.775], ["Ir", 1.322, 5.536, 19.871], ["Ir", 2.698, 3.155, 19.894], ["Ir", 1.402, 0.736, 19.862], ["Ir", -1.38, 5.444, 19.806], ["Ir", -0.004, 3.11, 19.91], ["Ir", 6.8, 0.776, 19.885], ["Ir", 4.052, 5.461, 19.912], ["Ir", 5.421, 3.121, 19.954], ["Ir", 2.723, 1.563, 22.084], ["Ir", -0.026, 6.283, 22.056], ["Ir", 1.342, 3.925, 22.086], ["Ir", 0.004, 1.561, 22.077], ["Ir", -2.719, 6.278, 22.074], ["Ir", -1.366, 3.923, 22.104], ["Ir", 5.431, 1.554, 22.1], ["Ir", 2.709, 6.269, 22.091], ["Ir", 4.069, 3.919, 22.116], ["Ir", 1.355, 2.357, 24.299], ["Ir", 2.72, 0.0, 24.306], ["Ir", -0.005, 4.707, 24.309], ["Ir", -1.367, 2.355, 24.301], ["Ir", 0.004, 0.004, 24.303], ["Ir", -2.726, 4.714, 24.325], ["Ir", 4.077, 2.348, 24.319], ["Ir", 5.436, -0.006, 24.306], ["Ir", 2.712, 4.71, 24.327], ["S", -1.82, 4.716, 17.616], ["S", 1.236, 5.079, 17.617], ["S", 1.029, 0.506, 17.616], ["S", 4.457, 1.459, 17.616], ["Ir", 4.138, 3.836, 17.616], ["Ir", 1.239, 2.778, 17.616], ["Ir", 6.671, 2.376, 17.616], ["Ir", 3.124, 6.396, 17.613]]}, "run_times": ["r²SCAN relaxation of a bulk crystal, in our DFT code (1 atoms): 6 s on 8 vCPUs (AMD EPYC).", "r²SCAN relaxation of the bulk crystals on their common plane lattice, in our DFT code (1 atoms): 10 s on 8 vCPUs (AMD EPYC).", "search for the stack's forms with the learned potentials PET-MAD-XS and PET-MAD, 4 runs (94 to 98 atoms): 1,136 to 3,744 s each on 16 vCPUs (AMD EPYC).", "r²SCAN relaxation of the stack, in our DFT code, 13 runs (94 to 99 atoms): 22 to 38 s each on one H200.", "r²SCAN single point of a strained bulk crystal, in our DFT code (1 atoms): 11 s on 8 vCPUs (AMD EPYC).", "r²SCAN single point, in our DFT code, 5 runs (46 to 99 atoms): 38 to 70 s each on one H200.", "search for the weakest cut with the learned potentials PET-MAD-XS and PET-MAD, 2 runs (98 atoms): 163 to 258 s each on 16 vCPUs (AMD EPYC, Intel Xeon).", "r²SCAN relaxation of one of the parted halves, in our DFT code, 12 runs (46 to 52 atoms): 9 to 17 s each on one H200.", "PBEsol relaxation of a bulk crystal, in our DFT code (1 atoms): 5 s on 8 vCPUs (AMD EPYC).", "PBEsol single point, in our DFT code, 3 runs (46 to 98 atoms): 21 to 32 s each on one H200.", "RPBE relaxation of a bulk crystal, in our DFT code (1 atoms): 5 s on 8 vCPUs (AMD EPYC).", "RPBE single point, in our DFT code, 3 runs (46 to 98 atoms): 20 to 37 s each on one H200.", "r²SCAN transmission in our DFT code, 3 runs (187 to 189 atoms): 104 to 114 s each on one H200.", "PBEsol transmission in our DFT code (188 atoms): 83 s on one H200.", "LAK transmission in our DFT code (188 atoms): 116 s on one H200.", "PBEsol+SOC transmission in our DFT code (188 atoms): 409 s on one H200."]}